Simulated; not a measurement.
{"formula": "Ba8Mn8O21", "space_group": "Pm", "property": "Bader charges", "method": {"name": "r²SCAN+U (U = 1.7 eV on Mn), with Bader's analysis of the density", "program": "our DFT code", "known_error": "In our tests on over 100 crystals, our DFT code's and VASP's mean charges of an element differed by 0.01 e in the median, and by about 0.3 e at most, in perchlorates, where our DFT code's match a calculation with all the electrons."}, "notes": ["Sites are numbered by element in the order of the structure's list, and are given only where an element's atoms differ by 0.05 e or more.", "A Bader charge is not an oxidation state: in a salt it's usually smaller, and in an alloy it also counts how the atoms share the space.", "Our own script averages the atoms' charges, and gives any maximum of the density on a bond between two like atoms of a non-metal or metalloid to those atoms.", "The remaining notes are on the crystal's structure and ground state.", "In our tests on oxides, the gap in r²SCAN with a U missed measured ones by 0.5 eV on average, and was about as often too wide as too narrow.", "r²SCAN+U can choose the wrong magnetic order, or give one to a crystal that really has none."], "values": {"mean_charges_e": {"Ba": 1.58, "Mn": 1.76, "O": -1.27}, "charges_of_unlike_sites_e": {"Ba1": 1.58, "Ba2": 1.57, "Ba3": 1.56, "Ba4": 1.58, "Ba5": 1.61, "Ba6": 1.58, "Mn1": 1.68, "Mn2": 1.97, "Mn3": 1.69, "Mn4": 1.71, "O1": -1.3, "O2": -1.16, "O3": -1.16, "O4": -1.16, "O5": -1.29, "O6": -1.24, "O7": -1.25, "O8": -1.32, "O9": -1.23, "O10": -1.29, "O11": -1.31, "O12": -1.29, "O13": -1.28, "O14": -1.32, "O15": -1.34}, "mean_basin_volumes_Å3": {"Ba": 22.9, "Mn": 8.8, "O": 13.0}}, "structure": {"cell": {"a": 5.688, "b": 9.361, "c": 9.896, "beta": 90.36}, "sites": [["Ba", "1a", 0, 0, 0], ["Ba", "1a", 0.4824, 0, 0.5004], ["Ba", "1b", 0.4953, 0.5, 0.8334], ["Ba", "1b", 0.9816, 0.5, 0.3304], ["Ba", "2c", 0.4821, 0.2624, 0.1687], ["Ba", "2c", 0.9828, 0.2202, 0.66], ["Mn", "2c", 0.0024, 0.1393, 0.3353], ["Mn", "2c", 0.4884, 0.1383, 0.833], ["Mn", "2c", 0.5044, 0.3591, 0.503], ["Mn", "2c", 0.987, 0.355, 0.9983], ["O", "1a", 0.2203, 0, 0.2588], ["O", "1a", 0.2698, 0, 0.7623], ["O", "1a", 0.4945, 0, 0.9781], ["O", "1a", 0.7032, 0, 0.7597], ["O", "1a", 0.9843, 0, 0.4801], ["O", "1b", 0.2043, 0.5, 0.054], ["O", "1b", 0.4827, 0.5, 0.3624], ["O", "1b", 0.7223, 0.5, 0.5842], ["O", "1b", 0.7691, 0.5, 0.0513], ["O", "2c", 0.2386, 0.2516, 0.9093], ["O", "2c", 0.2397, 0.2669, 0.4316], ["O", "2c", 0.4824, 0.2507, 0.672], ["O", "2c", 0.7378, 0.2512, 0.9085], ["O", "2c", 0.7373, 0.2344, 0.4048], ["O", "2c", 0.9803, 0.2407, 0.1699]], "relaxed_in": "r²SCAN+U (U = 1.7 eV on Mn)", "starting_structure": "a calculated one from the Materials Project"}, "ground_state": {"method": "r²SCAN+U", "program": "our DFT code", "energy_above_hull_meV_per_atom": 0, "magnetic_order": "antiferromagnetic"}, "run_times": {"this_property": ["Our DFT code, r²SCAN+U single point with Bader charges (37 atoms, 96 k-points, spin-polarised): 3.6 min on 16 vCPUs (AMD EPYC)."]}}